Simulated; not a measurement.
{"step": "N–H + H on an anion → bare N + H₂, in a cell of charge +1", "site": "a dangling bond on N, backed by two Si", "place": "2.7 Å into the amorphous Si₃N₄ from interface 1, the Ga face, (0001), of GaN under Si₃N₄", "stack": "Si₃N₄ on the polar faces of GaN", "series": ["the step X–H + H on an anion → bare X + H₂, in a cell of charge +1 (X is the site's own atom), at the dangling bonds in a stack of Si₃N₄ on the polar faces of GaN", "X–H + H on an anion → bare X + H₂, in a cell of charge +1 (X is the site's own atom), at the dangling bond that H186 leaves in a stack of Si₃N₄ on the polar faces of Al₀.₂₅Ga₀.₇₅N, and in stacks of the same bonding, by the channel's share of Al"], "model": "The clean cell has 292 atoms and is 11.5 × 11.5 Å in the plane. It repeats 12 Å of GaN and 11 Å of amorphous Si₃N₄, with no vacuum. In the plane the GaN has r²SCAN's lattice constant (a = 3.184 Å). The film is one small network of about 3.0 g/cm³, which stands in for the glass. 10% of its atoms are H, which its band edges and permittivity leave out. Interface 1 has 13 Ga–N bonds to the film. Interface 2 has seven N–Si bonds to the film, with three threefold N atoms left unbonded to it. Both faces' bonding was chosen by counting electrons, to fill every bond and to offset the crystal's polarisation. In r²SCAN the highest filled level, which lies mostly on N in the film, is 0.4 eV over the channel's valence edge. The cell has one twofold N atom, five fourfold N atoms and one fivefold Si atom. The cell is one of 48 networks that were annealed by switching bonds under a model of springs, with 21 H atoms on chosen sorts of site. The learned potential PET-MAD relaxed the lowest, and r²SCAN chose among eight for a low energy, a clean gap, a small field in the channel and a usual density. The cell was aged until 47 anneals and pushes with PET-MAD proposed nothing that r²SCAN put 0.01 eV lower. r²SCAN then relaxed its atoms and its period. A real interface has many local structures, and this is only one.", "method": "Plane-wave PAW DFT in our DFT code, with waves that fade out about a cutoff of 510 eV and end at 561, the one k-point (¼, ¼, ¼) and 0.01 eV of Gaussian smearing. A model of springs sketched routes for this step, with its possible partners and the sides from which they meet. PET-MAD and another learned potential followed those, and proposed 6 routes. The meta-GGA r²SCAN took a single point at each one's top, and relaxed the ends of the lowest 4, with all atoms free in a fixed lattice. It ran a climbing-image nudged elastic band of five inner images on 2 of them, and the one with about the lowest top is given, with a preference for the named bonds and for low ends. The values in the screened hybrid HSE06 and the double range-separated hybrid HISS are single points on r²SCAN's structures. A charge's periodic images are removed by this study's own solution of Komsa and Pasquarello's model for layered dielectrics. A band edge is the bulk's in the same functional, lined up by the potential in its layer. Every functional's start, top and end were solved with a search for lower electronic states. This is one step at one site of one model, and another mechanism can be lower. The energies have no vibrations, tunnelling or temperature.", "known_errors": "Against 10 measured activation energies of H₂'s reaction with dangling bonds and of the H's loss, with zero-point terms, HSE06 was 0.35 eV off on average (16% of their size). That missed our marks, but beat predicting no change between like cases. The others' mean misses were: HISS 0.36 eV (17%), r²SCAN 0.39 eV (18%). At the Si and Ge of a channel, its barriers counted from H₂ in the gas were on average 0.33 eV too low (21%), and its energies to free an H atom 0.48 eV too high (18%). Some of the measured barriers count from H₂ dissolved in the oxide, which could move that first error by 0.1 eV (6%) either way. Those are all in Si, SiGe, SiC or SiO₂, and no other material's, passivant's or step's energy was checked. This stack's HSE06 barrier for holes from amorphous Si₃N₄ into GaN, at its (0001) face, is 0.10 eV (23%) over the median of 4 laboratories' measurements, which span 1.6 eV. This stack's HSE06 barrier for holes from GaN into amorphous Si₃N₄, at its (000-1) face, is 0.51 eV (11% of the latter layer's calculated gap) under the median of 2 laboratories' measurements. At the nitride's K centre (a dangling bond on Si with three N behind it), HSE06 had the neutral's spin on that Si, as measured, at 6 of 6 sites, and the measured negative U at 2 of 6 sites (with no value at 1). The mean of its two levels was 1.22 eV too low (27% of the gap). This is no independent check. In 162 cases drawn at random, a wider search from another seed found a top over 0.1 eV lower in r²SCAN for 11, by up to 1.05 eV (65% of its barrier). In 124 cases, VASP's r²SCAN barrier on the same structures differed by 0.01 eV on average (0.9%). A site alone was relaxed once from the clean stack's structure, with no search for lower forms. ", "notes": ["In r²SCAN the end reacted as it relaxed, so it was relaxed again with N185–H293 and N280–H294 held apart, at about a learned potential's distance. It is no minimum, and energies that count from it depend on that distance.", "In r²SCAN the end's H₂ is stretched, so it is bound to the site and not free.", "In r²SCAN the program warned that the band's barrier is doubtful.", "In r²SCAN no point of the path is higher than its end, which stands for the top.", "In r²SCAN the path from the end has to climb at least 1.02 eV out of a well past the top, which is more than its barrier. So no rate is given that way.", "In r²SCAN the path passes a well of at least 1.02 eV, so it is more than one step, and only one of its tops was climbed.", "In r²SCAN the path dips at least 1.02 eV under its start on that side of the top, so the barrier from that dip is higher.", "The hybrids' values are single points on r²SCAN's path.", "In HSE06 and r²SCAN the top has a hole in the stack's own bands, or on atoms further from the site. Its energy then may depend on this thin cell, so no barrier or reaction energy uses it.", "In HSE06 and r²SCAN the end has a hole in the stack's own bands, or on atoms further from the site. Its energy then may depend on this thin cell, so no barrier or reaction energy uses it.", "In HISS the top has spin or a change of bonds elsewhere in the stack. Its energy then depends on this thin cell, so no barrier or reaction energy uses it.", "In HISS the end has spin or a change of bonds elsewhere in the stack. Its energy then depends on this thin cell, so no barrier or reaction energy uses it."], "conventions": "The reaction energy is the end's less the start's. Each is this route's own local minimum, with the reactants or the products side by side, and their lowest form can lie well under it. Atoms keep their numbers in the clean stack, but for added ones and the site's own H, which follow those, and z runs across the layers. Each near atom is given in one periodic image, so a bond may cross the cell's edge. An IAO charge is an atom's charge in our DFT code's intrinsic atomic orbitals. This thin cell's gap is wider than the bulk's, so it can hold a carrier on atoms that it would leave in a thick layer.", "bonds_in_r²SCAN": {"broken": ["N185–H293", "N280–H294"], "formed": ["H293–H294"]}, "eV over the neutral dangling bond alone, H₂ in the gas and a hole at the valence edge of GaN": {"start": {"HSE06": -3.06, "HISS": -3.5, "r²SCAN": -2.24}}, "paths": {"r²SCAN": {"distance_along_it_angstrom": [0.0, 0.88, 1.93, 3.05, 4.08, 4.91, 5.88], "uncorrected_energy_eV": [0.0, -0.14, -0.63, -0.46, -1.02, 0.27, 3.63], "lengths_angstrom": {"N185–H293": [1.02, 1.01, 1.01, 1.01, 1.02, 1.02, 1.87], "N280–H294": [1.06, 1.91, 2.81, 2.67, 2.7, 2.75, 3.02], "H293–H294": [1.64, 1.61, 1.88, 1.81, 2.13, 1.57, 0.78]}}}, "hydrogen's_vibrations_in_r²SCAN": {"moving_atoms_with_all_others_held": ["H293", "H294"], "harmonic_modes_per_cm": {"start": [705, 1080, 1272, 1420, 2714, 3165], "top": ["304i", 450, 668, 755, 937, 3607], "end": ["304i", 450, 668, 755, 937, 3607]}, "zero_point_energy_to_add_eV": {"barrier": {"H": -0.244, "D": -0.173}, "reverse_barrier": {"H": 0.0, "D": 0.0}, "reaction_energy": {"H": -0.244, "D": -0.173}}}, "electrons_in_HSE06": {"gap of GaN, eV": 3.21, "start": {"iao_charges": {"H293": 0.28, "H294": 0.31, "N185": -1.0, "N280": -0.91}}, "top": {"iao_charges": {"H293": 0.07, "H294": 0.03, "N185": -0.91, "N280": -1.08}, "hirshfeld_spins": {"N185": 0.48, "N5": 0.35, "N279": 0.08}}, "end": {"iao_charges": {"H293": 0.07, "H294": 0.03, "N185": -0.91, "N280": -1.08}, "hirshfeld_spins": {"N185": 0.48, "N5": 0.35, "N279": 0.08}}}, "ends_in_r²SCAN": {"start": [{"atom": "H293", "bonds_angstrom": {"N185": 1.023}}, {"atom": "H294", "bonds_angstrom": {"N280": 1.057}}, {"atom": "N185", "bonds_angstrom": {"H293": 1.023, "Si193": 1.702, "Si199": 1.732}, "bond_angles_degrees": [107.2, 114.8, 135.9]}, {"atom": "N280", "bonds_angstrom": {"H294": 1.057, "Si194": 1.757, "Si199": 1.82, "Si231": 1.856}, "bond_angles_degrees": [86.4, 90.3, 98.6, 106.9, 114.7, 138.3]}], "end": [{"atom": "H293", "bonds_angstrom": {"H294": 0.777}}, {"atom": "H294", "bonds_angstrom": {"H293": 0.777}}, {"atom": "N185", "bonds_angstrom": {"Si193": 1.67, "Si199": 1.689}, "bond_angles_degrees": [148.1]}, {"atom": "N280", "bonds_angstrom": {"Si194": 1.69, "Si199": 1.735, "Si231": 1.74}, "bond_angles_degrees": [105.9, 113.5, 130.0]}]}, "near_atoms_in_r²SCAN_angstrom": {"start": {"H294": [-0.2, -0.98, 1.45], "H293": [1.09, -0.02, 1.12], "H152": [0.52, 1.78, 0.72], "Ga136": [0.86, -1.05, -1.42], "N266": [-2.05, 0.17, 0.27], "H159": [0.67, -1.19, 0.15], "N151": [-0.18, 2.42, 0.33], "N185": [1.14, 0.67, 1.88], "N122": [1.35, 0.76, -2.0], "Ga148": [-0.01, 2.1, -1.62], "Si208": [-1.82, 1.79, 0.82], "Ga145": [-2.2, -0.21, -1.59], "N129": [-0.9, -1.53, -2.12], "Si231": [-2.27, -1.08, 1.37], "N280": [-0.71, -0.95, 2.37], "Si199": [-0.28, 0.74, 2.88], "N169": [-1.75, 1.5, 2.49], "N155": [-1.98, -2.79, 0.67], "Si193": [2.76, 1.16, 2.02], "N291": [2.05, -1.99, 2.25], "Si194": [0.49, -2.02, 3.08], "H156": [-1.24, -3.26, 1.22], "N261": [3.51, 1.5, 0.54], "N242": [0.16, -3.62, 2.44], "N264": [0.15, 1.41, 4.35], "N281": [3.9, -0.06, 2.59], "N286": [2.51, 2.49, 3.16], "N277": [0.35, -2.47, 4.75]}, "top, those over 0.1 Å from the start": {"H294": [0.0, 0.0, 0.0], "H293": [0.6, -0.11, 0.49], "H152": [0.5, 1.75, 0.83], "Ga136": [0.9, -1.19, -1.44], "H159": [0.85, -1.97, 0.0], "N185": [1.06, 0.65, 2.12], "Si231": [-2.16, -1.07, 1.49], "N280": [-0.93, -0.94, 2.71], "Si199": [-0.39, 0.68, 2.98], "Si193": [2.66, 1.1, 2.03], "Si194": [0.41, -1.93, 3.01], "N264": [0.06, 1.46, 4.42]}, "end, those over 0.1 Å from the start": {"H294": [0.0, 0.0, 0.0], "H293": [0.6, -0.11, 0.49], "H152": [0.5, 1.75, 0.83], "Ga136": [0.9, -1.19, -1.44], "H159": [0.85, -1.97, 0.0], "N185": [1.06, 0.65, 2.12], "Si231": [-2.16, -1.07, 1.49], "N280": [-0.93, -0.94, 2.71], "Si199": [-0.39, 0.68, 2.98], "Si193": [2.66, 1.1, 2.03], "Si194": [0.41, -1.93, 3.01], "N264": [0.06, 1.46, 4.42]}}, "other_routes_in_r²SCAN": ["Its top lies 0.30 eV under the given one's, and in it H160–Si201 also forms."], "run_times": ["r²SCAN relaxation in our DFT code (292 atoms): 60 s on 16 vCPUs (AMD EPYC).", "r²SCAN single point with a search for lower states in our DFT code, 2 runs (291 to 292 atoms): 124 to 194 s each on 16 vCPUs (AMD EPYC).", "sketches of the reaction's routes from a model of springs: 3 s on 2 vCPUs (AMD EPYC).", "searches for saddles and their ends with a learned potential, and not DFT (293 atoms): 142 s on one shared H100.", "r²SCAN single point in our DFT code, 6 runs (293 atoms): 64 to 214 s each on 16 vCPUs (AMD EPYC, Intel Xeon).", "r²SCAN relaxation of a reaction's end in our DFT code, 9 runs (291 to 293 atoms): 89 to 380 s each on 16 vCPUs (AMD EPYC, Intel Xeon, Intel Xeon 6975P-C).", "search of the reaction's routes with the learned potential PET-MAD (293 atoms): 1,250 s on 16 vCPUs (Intel Xeon).", "r²SCAN relaxation of a reaction's end in our DFT code, 3 runs (293 atoms): 13 to 30 s each on one H100.", "r²SCAN elastic band in our DFT code, 2 runs (293 atoms): 1,390 to 3,386 s each on 16 vCPUs (AMD EPYC, Intel Xeon).", "r²SCAN single point with a search for lower states in our DFT code, 2 runs (293 atoms): 13 to 41 s each on one H100.", "HSE06 single point with a search for lower states in our DFT code, 3 runs (291 to 293 atoms): 45 to 194 s each on one H100.", "HSE06 single point with a search for lower states in our DFT code (292 atoms): 977 s on 32 vCPUs (Intel Xeon).", "HISS single point with a search for lower states in our DFT code, 3 runs (291 to 293 atoms): 75 to 118 s each on one H100.", "HISS single point with a search for lower states in our DFT code (292 atoms): 1,128 s on 32 vCPUs (Intel Xeon).", "r²SCAN displacements of hydrogen in our DFT code, 2 runs (293 atoms): 351 to 666 s each on 16 vCPUs (AMD EPYC)."]}